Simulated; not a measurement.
{"formula": "Mg3Si6P8", "space_group": "P4_332", "property": "relaxed structure and formation energy", "method": {"name": "r²SCAN", "program": "dft", "known_error": "On compounds other than oxides and halides in our tests, it missed measured formation enthalpies by 0.06 eV per atom and volumes by 1.6% on average. Its competing phases and elements may have used any of our builds. Put on one zero, their energies agreed within 0.13 meV per atom in nine of ten, but about one magnetic run in fifty ended in another state."}, "notes": ["A learned potential took the relaxation's first steps, and DFT finished it. No distortion of lower symmetry was looked for, except any that an order of spins or orbitals brings, so the crystal may be unstable against one.", "The hull is built from a list of measured and predicted phases of these elements, in the same method. Most of those were relaxed by a learned potential and then loosely by DFT, which in a few left the potential's cell as it was.", "A label such as Mg1 counts that element's sites, in the structure's order.", "The formation energy is relative to hcp Mg, diamond Si and black P (measured enthalpies usually start from red P or else from white P, which lies higher).", "Our list of phases has no other structure of this formula, so none was compared.", "The gap in r²SCAN is typically 20 to 30% too narrow, by our tests."], "structure": {"cell": {"a": 11.287}, "sites": [["Mg", "4a", 0.125, 0.125, 0.125], ["Mg", "8c", 0.4888, 0.4888, 0.4888], ["Si", "24e", 0.049, 0.3198, 0.4205], ["P", "8c", 0.3537, 0.3537, 0.3537], ["P", "24e", 0.1117, 0.1374, 0.3757]], "relaxed_in": "r²SCAN", "before_relaxation": {"source": "a calculated one from the Open Quantum Materials Database", "space_group": "P4_332", "cell": {"a": 11.302}, "sites": [["Mg", "4a", 0.125, 0.125, 0.125], ["Mg", "8c", 0.4887, 0.4887, 0.4887], ["Si", "24e", 0.0483, 0.3198, 0.4203], ["P", "8c", 0.3538, 0.3538, 0.3538], ["P", "24e", 0.1106, 0.1368, 0.3741]]}}, "values": {"formation_energy_eV_per_atom": -0.406, "energy_above_hull_meV_per_atom": 8, "cohesive_energy_eV_per_atom": 3.95, "band_gap_eV": 2.23, "gap_is_direct": false, "least_direct_gap_eV": 2.26, "density_g_per_cm3": 2.26, "volume_Å3_per_atom": 21.15, "magnetic_order": "none", "dimensions_of_bonding": 3, "is_polar": false, "nearest_neighbours_Å": {"Si–P": 2.23, "Mg–P": 2.51}, "neighbours": {"Mg1": "6 P at 2.84 Å [MgP₆ octahedron, angles 84 to 96°]", "Mg2": "4 P (3 at 2.51 and 1 at 2.64 Å) [MgP₄ tetrahedron]", "Si": "3 P (1 at 2.23, 1 at 2.24 and 1 at 2.32 Å) and 1 Si at 2.30 Å [SiP₃, with angles of 107, 117 and 121°]", "P1": "3 Si at 2.32 Å and 1 Mg at 2.64 Å", "P2": "2 Si at 2.23 and 2.24 Å (95° apart) and 2 Mg at 2.51 and 2.84 Å"}, "shortest_distances_of_other_pairs_Å": {"Mg–Si": 3.69}, "lowest_mixture_of_other_formulas": [{"formula": "MgSiP2", "space_group": "I-42d", "share_of_atoms": 0.706, "formation_energy_eV_per_atom": -0.527, "structure_is_from": "the Materials Project"}, {"formula": "SiP", "space_group": "Cmc2_1", "share_of_atoms": 0.235, "formation_energy_eV_per_atom": -0.182, "structure_is_from": "the Materials Project"}, {"formula": "Si", "share_of_atoms": 0.059}], "energy_above_that_mixture_meV_per_atom": 8}, "notes_on_the_results": {"notes": ["Through its 6 P, Mg1 shares corners with 6 Mg (Mg–P–Mg 128°) and 12 Si. Through its 4 P, Mg2 shares corners with 3 Mg (Mg–P–Mg 128°) and 9 Si. Through its 3 P, Si shares corners with 5 Mg and 4 Si (Si–P–Si 95 to 101°).", "No moments survive from a start with parallel spins.", "The band gap is indirect, from a point near k = (0.17, 0.17, 0.17) to X. At their nearest, the two edges' k-points lie 0.23 Å⁻¹ apart. The least direct gap lies at a point near k = (0.25, 0, 0). Here k is in the reciprocal axes of the conventional cell."]}, "run_times": {"relaxation_and_ground_state": ["The learned potential PET-MAD, first guess at the structure, which DFT may not use (68 atoms): 15 s on 4 vCPUs (AMD EPYC).", "r²SCAN single point, 2 runs (68 atoms): 14 s (32 k-points) and 20 s (2×2×2 k-mesh, spin-polarised) on 16 vCPUs (AMD EPYC).", "r²SCAN relaxation (68 atoms, 2×2×2 k-mesh, 5 steps): 19 s on 16 vCPUs (AMD EPYC).", "r²SCAN single point with band energies, 3 runs (68 atoms, 2×2×2 k-mesh): from 34 s (bands at 17 k-points) to 41 s (bands at 21 k-points) on 16 vCPUs (AMD EPYC), summing to 1.9 min.", "Together these used 45 vCPU-minutes."]}}